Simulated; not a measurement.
{"formula": "Ba3AgTa2O9", "space_group": "C2/m", "property": "phonon spectrum", "method": {"name": "harmonic phonons by finite displacements in r²SCAN", "program": "Our DFT code for the forces and phonopy 4.13 for the interpolation, with our own scripts for the force constants and sums", "known_error": "In our tests of r²SCAN, 11 of 136 crystals with a measured structure had an imaginary mode, and in 7 crystals whose lowest mode was at 20i to 73i cm⁻¹, VASP's lay within 9 cm⁻¹ of it."}, "notes": ["The force constants are from frozen waves at 6 distinct wavevectors, on a superlattice that is at least 11 Å across.", "The LO–TO splitting is from Born charges and ε∞ found by perturbation theory in our DFT code with PBEsol+U, on the crystal as relaxed in PBEsol+U, with a U of 5 eV on Ag, so the longitudinal modes and the highest frequency are less sure than the rest.", "The optical frequencies at Γ are without the shift of the longitudinal modes.", "The zone's boundary is listed only where a wave doubles the cell.", "The dispersion's lines are in the reciprocal axes of the conventional cell, and run from Γ up to the wave that doubles the primitive cell. A point with * is interpolated, which is least sure for the lowest branches, and can make a real mode imaginary. At ζ = 0 the longitudinal modes have their shift for that direction.", "A negative frequency is an imaginary one.", "Wavevectors q are in the reciprocal axes of the conventional cell.", "The values leave out spin–orbit coupling.", "The remaining notes are on the crystal's structure and ground state.", "r²SCAN can choose the wrong magnetic order, or give one to a crystal that really has none."], "caution": "Some of these results are doubtful; see the notes after them.", "structure": {"cell": {"a": 10.081, "b": 5.922, "c": 7.281, "beta": 92.61}, "sites": [["Ag", "2a", 0, 0, 0], ["Ba", "2c", 0, 0, 0.5], ["Ba", "4i", 0.3351, 0, 0.8398], ["Ta", "4i", 0.3296, 0, 0.3326], ["O", "2d", 0, 0.5, 0.5], ["O", "4f", 0.25, 0.25, 0.5], ["O", "4i", 0.1622, 0, 0.1908], ["O", "8j", 0.0992, 0.2676, 0.8145]], "relaxed_in": "r²SCAN", "starting_structure": "a calculated one from the Alexandria database"}, "values": {"has_imaginary_modes": true, "most_imaginary_frequency_cm-1": -77, "most_imaginary_at": "q = (0, 0, 1/2)", "highest_frequency_cm-1": 831, "optical_frequencies_at_gamma_cm-1": [56, 80, 80, 85, 92, 93, 94, 99, 99, 102, 109, 114, 119, 121, 126, 143, 160, 183, 189, 198, 215, 228, 231, 232, 234, 243, 264, 328, 335, 390, 391, 392, 406, 478, 503, 516, 545, 623, 624, 630, 800, 828], "highest_longitudinal_frequency_at_gamma_cm-1": 829, "frequencies_at_zone_boundary_cm-1": {"q = (0, 0, 1/2)": [-77, -35, -26, 33, 63, 65, 67, 85, 87, 97, 103, 107, 107, 116, 118, 124, 130, 131, 142, 160, 175, 181, 197, 212, 235, 240, 249, 250, 251, 314, 322, 378, 393, 394, 396, 399, 433, 522, 540, 621, 625, 627, 661, 797, 830], "q = (1, 0, 0)": [51, 68, 70, 76, 79, 84, 86, 87, 88, 90, 104, 113, 128, 128, 140, 149, 158, 160, 162, 176, 177, 183, 198, 214, 234, 243, 282, 291, 311, 320, 337, 343, 354, 388, 406, 422, 429, 522, 522, 544, 617, 638, 722, 802, 808], "q = (1/2, 1/2, 0)": [55, 63, 72, 73, 76, 84, 85, 86, 90, 100, 102, 111, 124, 128, 144, 144, 147, 157, 170, 174, 190, 197, 205, 206, 228, 245, 282, 289, 311, 314, 337, 339, 353, 394, 397, 427, 460, 494, 533, 608, 621, 637, 715, 797, 807], "q = (1, 0, 1/2)": [65, 72, 73, 74, 80, 85, 87, 92, 94, 105, 106, 125, 130, 133, 137, 141, 152, 166, 169, 180, 180, 191, 199, 212, 225, 257, 263, 281, 292, 324, 346, 351, 357, 398, 399, 425, 475, 495, 515, 537, 624, 632, 717, 800, 809], "q = (1/2, 1/2, 1/2)": [73, 75, 78, 79, 79, 84, 84, 87, 88, 97, 114, 116, 121, 133, 134, 144, 154, 165, 167, 172, 183, 183, 202, 210, 228, 256, 261, 280, 298, 307, 346, 349, 354, 390, 398, 423, 456, 502, 534, 600, 629, 640, 718, 783, 817]}, "dispersion_cm-1": {"(ζ, 0, 0)": {"ζ = 0": [0, 0, 0, 56, 80, 82, 85, 93, 93, 95, 99, 99, 104, 109, 114, 121, 124, 126, 143, 163, 189, 198, 207, 228, 229, 231, 232, 243, 264, 328, 335, 354, 390, 391, 392, 406, 478, 503, 525, 576, 623, 624, 694, 800, 828], "ζ = 1/2*": [31, 47, 74, 75, 82, 82, 83, 89, 91, 100, 105, 110, 114, 124, 127, 135, 136, 150, 161, 163, 171, 186, 204, 211, 236, 239, 247, 278, 282, 325, 332, 364, 371, 382, 406, 417, 449, 517, 523, 554, 626, 630, 711, 795, 819], "ζ = 1": [51, 68, 70, 76, 79, 84, 86, 87, 88, 90, 104, 113, 128, 128, 140, 149, 158, 160, 162, 176, 177, 183, 198, 214, 234, 243, 282, 291, 311, 320, 337, 343, 354, 388, 406, 422, 429, 522, 522, 544, 617, 638, 722, 802, 808]}, "(0, ζ, 0)": {"ζ = 0": [0, 0, 0, 65, 80, 80, 85, 92, 94, 94, 99, 102, 105, 109, 119, 121, 122, 126, 159, 161, 183, 198, 215, 220, 228, 231, 234, 242, 264, 328, 335, 361, 390, 391, 393, 406, 478, 516, 544, 545, 624, 630, 696, 800, 828], "ζ = 1/2*": [52, 66, 75, 75, 81, 85, 86, 87, 102, 105, 108, 108, 109, 120, 132, 133, 163, 164, 168, 174, 190, 198, 203, 214, 232, 272, 274, 287, 298, 316, 321, 337, 350, 398, 405, 423, 461, 499, 527, 586, 619, 641, 726, 801, 810], "ζ = 1": [51, 68, 70, 76, 79, 84, 86, 87, 88, 90, 104, 113, 128, 128, 140, 149, 158, 160, 162, 176, 177, 183, 198, 214, 234, 243, 282, 291, 311, 320, 337, 343, 354, 388, 406, 422, 429, 522, 522, 544, 617, 638, 722, 802, 808]}, "(0, 0, ζ)": {"ζ = 0": [0, 0, 0, 56, 80, 82, 85, 93, 93, 95, 99, 99, 109, 114, 119, 121, 121, 126, 143, 165, 189, 193, 198, 215, 228, 231, 232, 234, 243, 328, 335, 365, 390, 392, 392, 406, 478, 503, 522, 623, 624, 628, 660, 800, 829], "ζ = 1/4*": [-40, 30, 33, 58, 59, 61, 74, 83, 91, 92, 94, 103, 108, 112, 114, 122, 127, 135, 151, 163, 182, 182, 198, 211, 233, 238, 238, 243, 245, 321, 329, 373, 388, 393, 393, 406, 449, 522, 528, 622, 624, 628, 660, 798, 830], "ζ = 1/2": [-77, -35, -26, 33, 63, 65, 67, 85, 87, 97, 103, 107, 107, 116, 118, 124, 130, 131, 142, 160, 175, 181, 197, 212, 235, 240, 249, 250, 251, 314, 322, 378, 393, 394, 396, 399, 433, 522, 540, 621, 625, 627, 661, 797, 830]}}, "density_of_states": {"bin_width_cm-1": 50, "percent_of_modes": [1, 20, 16, 11, 8, 7, 6, 6, 4, 3, 4, 2, 5, 0, 2, 2, 2], "percent_imaginary": 0.2}, "mean_frequency_cm-1": null, "zero_point_energy_meV_per_atom": null, "vibrational_entropy_J_per_K_mol_atoms": null, "isochoric_heat_capacity_J_per_K_mol_atoms": null}, "ground_state": {"method": "r²SCAN", "program": "our DFT code", "energy_above_hull_meV_per_atom": 22, "magnetic_order": "antiferromagnetic"}, "notes_on_the_results": {"notes": ["There are imaginary modes at 1 of the 6 wavevectors that were calculated. The lowest calculated mode is 77i cm⁻¹ at q = (0, 0, 1/2). It has 67% of its kinetic energy on O and 27% on Ta, and moves the atoms mostly along b. O moves furthest. So the crystal would distort at 0 K, unless zero-point motion prevents it. Heat can make such a structure stable, which harmonic phonons can't show.", "The sums over the modes don't count as values, since they need every mode to be real. With every imaginary mode, which is 0.2% of all, taken as a real one of the same size, the sums over the zone give a mean frequency of 277 cm⁻¹, a zero-point energy of 51.5 meV per atom, and at 298 K an entropy of 27.2 and a heat capacity of 20.8 J/(K·mol of atoms). The lowest gap in the spectrum runs from 649 to 660 cm⁻¹.", "The forces are those of its calculated antiferromagnetic order at 0 K.", "The remaining notes are on the crystal's structure and ground state.", "The crystal's relaxation began in space group P-3m1 with 15 atoms in the primitive cell, and didn't keep that symmetry.", "Without a U, the gap in r²SCAN of a compound with moments on an open d shell can be several times too narrow."]}, "run_times": {"this_property": ["Our DFT code, r²SCAN single point, 130 runs (spin-polarised): from 66 s (30 atoms, 128 k-points) to 2.4 min (60 atoms, 64 k-points) on 16 vCPUs (AMD EPYC), summing to 3.4 h.", "Our DFT code, PBEsol+U single point, 2 runs (30 atoms, 24 k-points, spin-polarised): 18 to 20 s each on 4 vCPUs (AMD EPYC).", "Our DFT code, PBEsol+U single point, 2 runs (30 atoms, spin-polarised): 18 s (108 k-points) and 25 s (128 k-points) on 16 vCPUs (AMD EPYC).", "Our DFT code, PBEsol+U search for the lowest filling of the orbitals (30 atoms, 9 k-points, spin-polarised, light settings): 12 s on 4 vCPUs (AMD EPYC).", "Our DFT code, PBEsol+U relaxation (30 atoms, 45 k-points, spin-polarised, 7 steps): 20 s on 16 vCPUs (AMD EPYC).", "Our DFT code, PBEsol+U single point with band energies, 3 runs (30 atoms, 108 k-points, spin-polarised): from 26 s (bands at 30 k-points) to 49 s (bands at 96 k-points) on 16 vCPUs (AMD EPYC), summing to 1.9 min.", "Our DFT code, PBEsol+U DFPT permittivity and Born charges with their ground state (30 atoms, 60 k-points, 270-point k-mesh for the density and further k-points of its own for the field's response, spin-polarised): 7.3 min on 32 vCPUs (Intel Xeon).", "phonopy, phonon spectrum and thermal properties from given force constants (15 atoms): 12 s on 4 vCPUs (AMD EPYC).", "phonopy, phonon density of states from given force constants (15 atoms): 6 s on 4 vCPUs (AMD EPYC).", "phonopy, phonon dispersion from given force constants (15 atoms): 6 s on 4 vCPUs (AMD EPYC).", "Together these used 60 vCPU-hours."]}}